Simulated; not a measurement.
{"formula": "ZnSnO3", "space_group": "Pnma", "property": "effective masses", "method": {"name": "r²SCAN without spin–orbit coupling or phonons, as the bare bands' conductivity masses, averaged over each edge's carriers at 300 K", "program": "The DFT code and BoltzTraP2 26.3.1", "known_error": "We have no test on bands as narrow as its holes', whose masses depend strongly on the functional, and whose real carriers often hop as small polarons, while in our tests the electrons' masses of 12 semiconductors were 8% off HSE06's."}, "notes": ["A carrier's mass is the harmonic mean over directions.", "The distance to the next band is the least at one k-point, among the states within 0.1 eV of the edge.", "Coordinates of k are in the reciprocal axes of the conventional cell.", "The remaining notes are on the crystal's structure and ground state.", "The gap of an oxide of Zn, Cd, In or tetravalent Sn in r²SCAN is often half the real one."], "caution": "Some of these results are doubtful; see the notes after them.", "structure": {"cell": {"a": 5.323, "b": 7.809, "c": 5.292}, "sites": [["Zn", "4c", 0.0293, 0.25, 0.4927], ["Sn", "4a", 0, 0, 0], ["O", "4c", 0.4077, 0.25, 0.3735], ["O", "8d", 0.1727, 0.5701, 0.3317]], "relaxed_in": "r²SCAN", "starting_structure": "a calculated one from the Open Quantum Materials Database"}, "values": {"electron_mass_mₑ": 0.22, "electron_masses_by_direction_mₑ": {"along b": 0.21, "along a": 0.22, "along c": 0.22}, "electron_density_of_states_mass_mₑ": 0.21, "effective_density_of_conduction_states_at_300_K_per_cm3": 2.5e+18, "conduction_bottom_at": "Γ", "distance_to_the_next_conduction_band_eV": 3.29, "hole_mass_mₑ": 4.9, "hole_masses_by_direction_mₑ": {"along a": 3.9, "along b": 4.0, "along c": 10}, "hole_density_of_states_mass_mₑ": 10, "effective_density_of_valence_states_at_300_K_per_cm3": 8.5e+20, "valence_top_at": "near k = (0, 0, 0.2)", "distance_to_the_next_valence_band_eV": 0.0}, "ground_state": {"method": "r²SCAN", "program": "dft", "energy_above_hull_meV_per_atom": 73, "magnetic_order": "none"}, "notes_on_the_results": {"notes": ["The valence band comes within 0.02 eV of its top at Γ too.", "HSE06 puts the valence top near k = (0, 0, 0.33), so the holes' masses may differ from these.", "The remaining notes are on the crystal's structure and ground state.", "Another structure of this formula, one from the Materials Project in space group R3c, lies 41 meV per atom below the crystal."]}, "run_times": {"this_property": ["r²SCAN single point with band energies, 6 runs (20 atoms, 36 k-points): from 9 s (bands at 54 k-points) to 31 s (bands at 320 k-points) on 16 vCPUs (AMD EPYC), summing to 94 s.", "r²SCAN single point with band energies (20 atoms, 36 k-points, bands at 1 k-point): 7 s on 4 vCPUs (AMD EPYC).", "BoltzTraP2, band interpolation and Boltzmann transport (20 atoms, 9 bands, 637 irreducible k-points): 29 s on 4 vCPUs (AMD EPYC).", "Together these used 27 vCPU-minutes."]}}